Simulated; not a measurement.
{"material": "amorphous SiO₂/largely crystalline HfO₂ with an oxide layer of 50% Ge and 50% Ra", "family": "dipole layers between amorphous silica and largely crystalline hafnia", "design": {"dopant": "Ra", "codopant": "Ge", "share": 50}, "added_cations_1e14_per_cm2": {"Ge": 3.63, "Ra": 3.63}, "method": "Learned potentials made this structure. NEP89 quenched the two films, and PET-MAD relaxed them, and then, with every mass set to 25 u, melted the middle of the stack at 5000 K, held it at 3200 K for 4.5 ps, cooled it to 1400 K in 9 ps and then to 100 K, and relaxed it. r²SCAN at 500 eV (PAW, Γ point, dipole correction) then relaxed it for up to 12 steps, towards 0.12 eV/Å. Atoms tagged 0 stayed where the potentials put them, and those tagged 2 moved as one body. The undoped stacks' and crystalline oxides' values were calculated beforehand in the DFT code, with the same PAW files. A threshold shift is the vacuum step of a blank, which is the same stack with a layer of HfO₂, less this stack's.", "check_against_measurements": "This method missed its check: for six elements, differences between mean shifts were 0.32 V off, where 0.25 was allowed and predicting no change gives 0.44. That supports a large change's direction, and not its size. The other quantities are unchecked. No measured shift was compared for Ge. No measured shift was compared for Ra.", "limits": "There is no silicon channel, gate metal or fixed charge, and the layer was put at the interface by hand. The potentials have no explicit long-range electrostatics. PET-MAD's energies favour large dipoles more than r²SCAN's do, so it probably exaggerates differences between layers. The slab's free faces can set its gap. The melt's height is fixed by an assumed volume for each oxide, which the added thickness mostly repeats.", "note": "This is one small glass. Its step scatters from glass to glass by 0.6 to 1.2 V, depending on the layer, so only the mean of many is a prediction. A state's shares are as the DFT code divides it among the atoms, and another division would give other shares.", "zero_of_the_shifts": "The blank only adds HfO₂ to HfO₂, which should shift nothing, yet its vacuum step lies 0.26 ± 0.05 V from that of the stack with no layer, for an unknown cause. So the zero of these shifts is unsure by about that much, and those from the blank were mostly more negative than the measured ones.", "threshold_shift_of_all_cells_V": {"mean": -0.895, "standard_error": 0.082, "cells": 118, "mean_from_the_stack_with_no_layer": -0.644}, "r2SCAN": {"vacuum_step_hafnia_less_silica_eV": -0.995, "slab_gap_eV": 3.75, "highest_filled_state_shares": {"Si": 0.05, "O": 0.93, "Hf": 0.0, "Ra": 0.02, "Ge": 0.0}, "lowest_empty_state_shares": {"Si": 0.01, "O": 0.52, "Hf": 0.25, "Ra": 0.16, "Ge": 0.06}, "threshold_shift_V": -0.922, "largest_force_left_eV_per_angstrom": 0.106, "dopants": {"Ge": {"effective_coordination_number": 3.98, "oxygen_bond_angstrom": 1.767, "share_of_its_oxygens_on_Si": 0.36, "share_of_its_oxygens_on_Hf": 0.43}, "Ra": {"effective_coordination_number": 6.51, "oxygen_bond_angstrom": 2.821, "share_of_its_oxygens_on_Si": 0.36, "share_of_its_oxygens_on_Hf": 0.64}}, "Si_O_Si_bridges": 43, "oxygens_on_one_Si": 10, "O_O_bonds": 0}, "structure_from_the_learned_potentials": {"cell_angstrom": [10.5, 10.5, 29.0], "elements": "Si Si O O Si O Si O O O O O Si O O O Si O O O O Si O O Si O O O O O Si O O O O O O Si O O Si O O O Si O O O O O O Si O Si O O O Si O Si Si O Si Si Si Si Si O Si O Si O O O O Hf O Hf O O Hf O O Hf Hf Hf O Hf Hf O Hf O O O O O O O O Hf Hf O O O Hf Hf O Hf O O O O O Hf O O Hf Hf O O O Hf O O O O O Hf O O O Hf Hf O O O O Hf Hf Hf O O O O O O O O O O Ra O Ra Ra Ge O O Ge Ra O Ge O O Ge", "tags": "11101100101010010100111100111001100011101110011100100000011110100000011022212222111112112111122221212221221222112112221111211121112221221121212111111111111111111111", "positions_angstrom": [[10.261, 7.261, 11.441], [8.265, 5.671, 12.689], [9.592, 7.397, 9.956], [8.092, 8.083, 7.623], [0.216, 2.895, 8.947], [6.678, 10.271, 13.667], [3.524, 4.917, 7.649], [3.116, 3.634, 6.704], [1.602, 10.046, 9.958], [4.098, 6.416, 5.157], [4.208, 5.949, 11.179], [0.769, 2.7, 5.728], [0.495, 10.053, 11.139], [2.774, 8.664, 6.127], [2.64, 6.227, 7.29], [7.732, 1.444, 9.48], [5.498, 5.743, 5.789], [0.405, 4.231, 9.856], [1.29, 6.825, 5.201], [4.812, 10.078, 5.721], [0.86, 6.068, 11.627], [4.384, 4.567, 10.369], [9.128, 7.057, 12.577], [3.81, 0.447, 10.752], [6.309, 0.128, 5.915], [5.06, 5.32, 7.296], [3.674, 8.351, 10.066], [5.223, 8.209, 12.138], [3.308, 4.53, 9.176], [6.863, 2.955, 7.358], [2.055, 2.389, 6.684], [5.271, 1.917, 9.303], [0.615, 8.588, 11.835], [10.346, 6.828, 7.542], [1.585, 2.335, 8.242], [8.13, 5.674, 8.636], [0.776, 0.632, 12.325], [8.844, 1.081, 10.541], [5.756, 1.555, 12.077], [6.619, 6.899, 5.733], [1.08, 1.866, 13.411], [10.154, 1.924, 10.116], [6.056, 7.101, 9.727], [3.594, 10.123, 8.156], [2.75, 7.057, 5.896], [7.461, 5.578, 11.299], [5.882, 4.473, 9.73], [8.329, 1.32, 12.054], [6.418, 1.572, 5.156], [9.166, 7.465, 5.301], [9.331, 4.403, 12.553], [3.431, 10.082, 6.55], [10.021, 4.987, 5.791], [7.791, 7.989, 6.016], [2.642, 0.963, 6.186], [6.151, 4.342, 5.182], [6.517, 0.387, 7.5], [4.868, 7.45, 10.826], [9.481, 10.094, 10.556], [3.193, 9.844, 9.676], [4.754, 1.768, 10.823], [9.66, 3.036, 7.711], [6.929, 5.716, 9.787], [9.029, 7.041, 8.462], [10.364, 6.546, 5.931], [6.956, 3.012, 5.725], [6.589, 1.735, 8.386], [8.534, 3.008, 5.329], [9.867, 3.431, 6.136], [7.357, 5.658, 14.009], [7.046, 1.214, 13.033], [7.341, 9.453, 5.462], [6.13, 7.332, 23.838], [8.523, 9.081, 21.831], [3.323, 0.331, 23.786], [5.744, 3.548, 18.551], [5.801, 2.082, 22.027], [9.94, 0.328, 22.316], [6.13, 0.332, 23.838], [3.273, 9.082, 21.829], [8.348, 5.701, 19.832], [1.942, 8.507, 17.08], [8.833, 4.351, 16.016], [3.039, 1.925, 19.712], [5.562, 0.263, 18.305], [7.274, 9.081, 23.416], [5.704, 0.369, 16.273], [8.72, 2.263, 19.546], [4.688, 7.331, 22.311], [7.523, 8.422, 15.682], [6.033, 7.436, 18.602], [5.616, 6.781, 16.649], [10.396, 2.124, 14.521], [5.801, 5.581, 22.026], [3.272, 2.082, 21.829], [0.881, 0.328, 23.842], [3.272, 5.584, 21.829], [6.969, 9.336, 18.626], [8.571, 3.832, 23.79], [8.762, 2.407, 15.626], [2.026, 5.578, 23.416], [6.13, 3.832, 23.84], [0.551, 9.08, 22.028], [3.135, 5.819, 17.62], [7.275, 5.58, 23.417], [2.026, 2.079, 23.416], [4.205, 3.724, 20.104], [7.275, 2.08, 23.417], [0.88, 3.829, 23.844], [3.321, 3.831, 23.784], [4.561, 7.451, 20.19], [2.083, 7.187, 19.716], [8.522, 2.082, 21.832], [7.377, 5.71, 16.048], [10.018, 6.849, 16.111], [3.322, 7.332, 23.787], [9.938, 7.329, 22.317], [4.689, 3.832, 22.312], [4.529, 0.224, 20.111], [9.404, 2.337, 17.659], [5.435, 5.521, 18.96], [3.515, 5.742, 19.642], [0.55, 5.579, 22.03], [6.864, 1.688, 18.795], [4.091, 3.21, 11.242], [9.579, 9.146, 17.819], [0.55, 2.08, 22.031], [3.674, 7.464, 16.477], [1.724, 2.86, 18.72], [0.024, 9.289, 15.164], [0.882, 7.329, 23.841], [2.027, 9.078, 23.415], [9.938, 3.829, 22.317], [9.772, 7.246, 20.132], [8.571, 7.332, 23.791], [8.572, 0.33, 23.789], [4.361, 8.808, 18.055], [8.714, 8.946, 19.661], [4.69, 0.333, 22.313], [2.991, 8.916, 19.721], [5.8, 9.082, 22.026], [9.406, 0.356, 20.112], [8.522, 5.583, 21.831], [9.765, 3.986, 20.133], [7.889, 6.356, 17.939], [8.533, 0.425, 15.926], [4.69, 8.703, 15.113], [2.424, 1.472, 14.202], [1.313, 3.238, 12.5], [6.219, 4.073, 16.659], [3.155, 9.178, 13.154], [7.347, 3.907, 19.685], [0.494, 4.974, 17.732], [1.057, 0.711, 17.099], [0.866, 7.838, 15.79], [2.287, 7.181, 14.93], [7.259, 7.365, 20.203], [6.207, 9.563, 15.208], [4.544, 2.916, 14.861], [7.195, 2.307, 14.223], [0.33, 4.392, 11.621], [2.015, 0.134, 19.449], [4.34, 2.002, 18.064], [9.012, 9.27, 16.17]]}, "structure_after_r2SCAN": {"cell_angstrom": [10.5, 10.5, 29.0], "elements": "Si Si O O Si O Si O O O O O Si O O O Si O O O O Si O O Si O O O O O Si O O O O O O Si O O Si O O O Si O O O O O O Si O Si O O O Si O Si Si O Si Si Si Si Si O Si O Si O O O O Hf O Hf O O Hf O O Hf Hf Hf O Hf Hf O Hf O O O O O O O O Hf Hf O O O Hf Hf O Hf O O O O O Hf O O Hf Hf O O O Hf O O O O O Hf O O O Hf Hf O O O O Hf Hf Hf O O O O O O O O O O Ra O Ra Ra Ge O O Ge Ra O Ge O O Ge", "tags": "11101100101010010100111100111001100011101110011100100000011110100000011022212222111112112111122221212221221222112112221111211121112221221121212111111111111111111111", "positions_angstrom": [[10.336, 7.252, 11.401], [8.336, 5.627, 12.565], [9.616, 7.408, 9.937], [8.092, 8.083, 7.623], [0.238, 2.933, 8.923], [7.053, 10.102, 13.442], [3.524, 4.917, 7.649], [3.116, 3.634, 6.704], [1.603, 10.022, 9.856], [4.098, 6.416, 5.157], [4.256, 5.914, 11.171], [0.769, 2.7, 5.728], [0.54, 10.043, 11.075], [2.774, 8.664, 6.127], [2.64, 6.227, 7.29], [7.805, 1.462, 9.392], [5.498, 5.743, 5.789], [0.454, 4.297, 9.755], [1.29, 6.825, 5.201], [4.812, 10.078, 5.721], [0.946, 6.071, 11.563], [4.414, 4.524, 10.373], [9.212, 7.006, 12.535], [3.814, 0.405, 10.756], [6.309, 0.128, 5.915], [5.06, 5.32, 7.296], [3.639, 8.313, 10.061], [5.311, 8.222, 12.028], [3.338, 4.512, 9.174], [6.863, 2.955, 7.358], [2.055, 2.389, 6.684], [5.305, 1.862, 9.338], [0.668, 8.588, 11.779], [10.346, 6.828, 7.542], [1.585, 2.335, 8.242], [8.13, 5.674, 8.636], [0.918, 0.616, 12.223], [8.91, 1.11, 10.461], [5.781, 1.451, 12.116], [6.619, 6.899, 5.733], [1.269, 1.864, 13.265], [10.214, 1.978, 10.104], [5.995, 7.062, 9.609], [3.594, 10.123, 8.156], [2.75, 7.057, 5.896], [7.445, 5.651, 11.238], [5.905, 4.425, 9.711], [8.396, 1.403, 11.944], [6.418, 1.572, 5.156], [9.166, 7.465, 5.301], [9.371, 4.36, 12.335], [3.431, 10.082, 6.55], [10.021, 4.987, 5.791], [7.791, 7.989, 6.016], [2.642, 0.963, 6.186], [6.151, 4.342, 5.182], [6.517, 0.387, 7.5], [4.874, 7.423, 10.773], [9.532, 10.122, 10.483], [3.195, 9.814, 9.67], [4.783, 1.71, 10.861], [9.66, 3.036, 7.711], [6.901, 5.709, 9.738], [9.029, 7.041, 8.462], [10.364, 6.546, 5.931], [6.956, 3.012, 5.725], [6.589, 1.735, 8.386], [8.534, 3.008, 5.329], [9.867, 3.431, 6.136], [7.457, 5.526, 13.888], [7.174, 1.13, 12.944], [7.341, 9.453, 5.462], [6.656, 7.188, 23.599], [9.048, 8.937, 21.592], [3.848, 0.187, 23.546], [6.263, 3.381, 18.418], [6.327, 1.938, 21.788], [10.465, 0.184, 22.077], [6.655, 0.188, 23.599], [3.799, 8.938, 21.59], [8.925, 5.56, 19.594], [2.459, 8.468, 16.882], [9.304, 4.256, 15.626], [3.534, 1.78, 19.459], [6.07, 0.098, 18.088], [7.8, 8.937, 23.176], [6.132, 0.182, 16.063], [9.208, 2.128, 19.353], [5.214, 7.188, 22.072], [7.945, 8.272, 15.445], [6.532, 7.27, 18.4], [6.063, 6.622, 16.46], [10.606, 2.073, 14.382], [6.327, 5.437, 21.787], [3.798, 1.939, 21.59], [1.406, 0.184, 23.602], [3.798, 5.441, 21.59], [7.465, 9.178, 18.435], [9.096, 3.688, 23.551], [8.976, 2.283, 15.491], [2.551, 5.435, 23.177], [6.655, 3.689, 23.601], [1.076, 8.936, 21.789], [3.572, 5.683, 17.398], [7.801, 5.437, 23.177], [2.551, 1.935, 23.177], [4.714, 3.561, 19.902], [7.8, 1.936, 23.178], [1.406, 3.686, 23.605], [3.846, 3.687, 23.545], [5.06, 7.292, 19.952], [2.592, 7.069, 19.513], [9.048, 1.938, 21.593], [7.791, 5.512, 15.873], [10.386, 6.886, 15.996], [3.848, 7.188, 23.548], [10.464, 7.185, 22.077], [5.215, 3.688, 22.073], [5.038, 0.077, 19.885], [9.777, 2.282, 17.442], [5.892, 5.354, 18.726], [3.969, 5.586, 19.393], [1.076, 5.435, 21.79], [7.363, 1.518, 18.645], [4.146, 3.165, 11.242], [10.032, 9.073, 17.58], [1.075, 1.936, 21.792], [4.14, 7.328, 16.271], [2.287, 2.774, 18.438], [0.532, 9.17, 14.944], [1.408, 7.185, 23.602], [2.552, 8.934, 23.176], [10.464, 3.685, 22.078], [10.299, 7.12, 19.891], [9.097, 7.188, 23.552], [9.097, 0.186, 23.55], [4.882, 8.657, 17.844], [9.231, 8.816, 19.415], [5.215, 0.189, 22.074], [3.498, 8.789, 19.478], [6.326, 8.938, 21.786], [9.931, 0.222, 19.884], [9.048, 5.439, 21.592], [10.305, 3.837, 19.888], [8.376, 6.16, 17.729], [8.979, 0.255, 15.693], [5.072, 8.55, 14.888], [2.64, 1.486, 14.02], [1.42, 3.238, 12.353], [6.803, 3.812, 16.523], [3.231, 9.205, 13.126], [7.858, 3.774, 19.536], [0.905, 4.712, 17.301], [1.396, 0.614, 16.866], [1.334, 7.742, 15.678], [2.681, 6.973, 14.812], [7.784, 7.186, 19.977], [6.602, 9.376, 14.971], [4.83, 2.746, 14.943], [7.336, 2.155, 14.178], [0.423, 4.398, 11.524], [2.528, 0.012, 19.209], [4.865, 1.854, 17.836], [9.469, 9.084, 15.906]]}, "run_times": ["melt and quench of 2 cells with the learned potential PET-MAD, 64 runs (164 atoms): 2,034 to 4,594 s each on 4 vCPUs (AMD EPYC, Intel Xeon).", "r²SCAN relaxation, 128 runs (164 atoms): 271 to 3,019 s each on 16 vCPUs (AMD EPYC, Intel Xeon).", "HSE06 single point, 4 runs (164 atoms): 438 to 837 s each on 16 vCPUs (AMD EPYC, Intel Xeon)."]}